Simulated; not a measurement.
{"property": "hyperfine couplings of a paramagnetic defect, as ESR and ENDOR would see them", "host": "bixbyite Y₂O₃", "formula": "Y2O3", "defect": "Hf on a site of Y next to Hf on a site of Y", "symbol": "Hf_Y–Hf_Y", "charge": -1, "spin_S": "1/2", "lies_on": "site 2 of Y's 2 kinds (6 O at a mean 2.28 Å in the crystal) and site 2 of Y's 2 kinds (6 O at a mean 2.28 Å in the crystal)", "method": "Every coupling is calculated by DFT, and not measured, in the plane-wave PAW program VASP 6.6.1 (a patched build), with the tensors as in Szász, Hornos, Marsman and Gali (Phys. Rev. B 88, 075202). Each is under its method's name: the screened hybrid HSE06; DD-PBE0, an unscreened hybrid with a share of 1/ε∞ = 0.267 of exact exchange (with ε∞ from r²SCAN in our DFT code); the meta-GGA r²SCAN; or the GGA PBEsol. With less exact exchange a trapped carrier tends to spread further. The cell has 160 sites, on r²SCAN's lattice from our DFT code, with the Γ point alone, a cutoff of 400 eV and the PAW files Hf_sv, O and Y_sv. The starting structure and the spin came from an earlier search over sites, shapes and spins, in r²SCAN and HSE06 in our DFT code. HSE06 relaxed it at that spin, aiming at forces under 0.05 eV/Å. Each method was then made self-consistent at that one structure and spin, from HSE06's orbitals. The contact term includes VASP's perturbative term for the core's polarisation at O, which VASP finds with a GGA's potential in every method. It leaves out the frozen core's polarisation at Hf and Y. No quadrupole coupling is given for Hf, as the field gradient there depends too much on the PAW file or on spin–orbit coupling. The calculation is scalar-relativistic, with no spin–orbit coupling, and so has no g shift and no orbital term. It has no vibrations either. Nuclear spins, moments and abundances are from EasySpin's table, after Stone (IAEA INDC(NDS)-0658 and 0650).", "lab_check": "Couplings of a host's own d metal, or of a guest like it, with spin in its d shell are hardly checked, and may be as poor as those of other transition metals. For transition-metal guests' own nuclei, the method missed its check against 28 measured couplings: HSE06's median error in a coupling's size was 39%, with 8 within 30%. DD-PBE0's was 39%, r²SCAN's 51% and PBEsol's 48%. Even the 16 d³ and d⁵ ions of V to Fe, which have little orbital moment, were all too small in size in HSE06, by 30 to 57%. The 5 d⁷ and d⁸ ions of Co, Ni and Cu, whose orbital term is left out, were all too large, by 15 to 216%. For nuclei other than transition-metal guests' own, the method passed its check against 73 measured couplings of 45 centres: HSE06's median error in a coupling's size was 7%, with 65 within 30%. DD-PBE0's was 7%, r²SCAN's 10% and PBEsol's 19%. HSE06's median error in 16 measured quadrupole couplings' sizes was 8%, and 58 of 71 centres had the point group of their source's model. Signs weren't checked, and many of the measured values were read from abstracts or from others' tables. Another 8 measured centres have no finished calculation.", "known_error": "In tests in HSE06 on a few centres, the largest coupling of the atom with the most spin changed by up to 7% in a cell twice as large (5 centres, in SiC, AlN, Si₃N₄ and HfO₂), by up to 3% with a higher cutoff and finer grids (9 centres), and by under 1% when relaxed further (10). In the first two of those tests, weaker couplings changed by up to 11% and 6%. All of those were at the Γ point. For five more centres in smaller cells of InGaZnO₄, In₂O₃ and ZnO, three of them at a mean-value point, the higher cutoff and finer grids changed none by over 4%. In narrower gaps the spin reaches further, and the errors are larger: for Se⁺ in Si, in PBEsol, 512 sites on a mesh changed the nearest Si's coupling by about 20%, and a weaker one by over a factor of two. Each PAW file was tested on a few small radicals or free ions, against all-electron X2C in PySCF in the same functional, with the coupling's operator by our own code. Each isotope below has VASP's error in a for the worst test with s-like spin, and for the worst with pure p or d spin, whose a comes from polarisation alone, where there was such a test. Those errors are percentages of the all-electron HSE06 value, and a positive one lies on the side away from zero. With p or d spin, much of r²SCAN's and PBEsol's difference from HSE06 in a is this error in the core's treatment, so b and the atoms' spins compare the functionals more fairly. The field gradients weren't tested in that way. Quadrupole couplings of B, Zn, Ga, Ge and In may be somewhat off. Searching 61 defects again, with three times the random moves, found a lower state at 7 of their 183 stable charges (4%).", "definitions": "Couplings are for H = S·A·I, with the state's whole spin S, and include the sign of the isotope's magnetic moment. The isotropic part a is the contact term. The axial part b is half of the dipolar principal value of largest size, so an axial tensor has a + 2b along its axis and a − b across it. At g = 2, 28.0 MHz splits a line by 1 mT. Vzz is the electric field gradient's principal value of largest size, and η is |Vxx − Vyy|/|Vzz|. In the methods other than HSE06, b and Vzz are from the principal values whose axes lie nearest to HSE06's. An atom's spin is the net spin, in electrons, of all the space that is nearer to it than to any other atom, so a vacancy's is shared among its neighbours. The parts by angular momentum are those within its PAW sphere, which misses much of a diffuse orbital and can take in some of a neighbour's. Places are in Å from the defect's middle. They and the axes are in the Cartesian frame of the primitive cell below. A small v is a vacancy.", "notes": ["Spin lies in the d shell of Y. Except in high-spin d⁵ and octahedral d³, the missing orbital term can change its couplings by up to a factor of three, or even their sign."], "structure_in_HSE06": {"in_words": "One Hf lies 0.49 Å from a 6-fold site of Y, with 5 O at 2.07 to 2.26 Å. One Hf lies on a 6-fold site of Y, with 6 O at 2.01 to 2.20 Å. Those two atoms are 4.54 Å apart.", "atoms_as_element_x_y_z_spin": ["Hf -0.06 -1.71 -1.49 0.00", "Hf 0.06 1.71 1.49 0.00", "O -1.10 0.26 0.71 0.00", "O 1.28 -2.25 0.00 0.00", "O 1.29 -0.33 -2.26 0.00", "O -1.42 2.41 2.83 0.00", "O -1.21 -2.79 -2.90 0.00", "O 1.58 2.34 0.15 0.00", "O -1.09 2.94 0.16 0.06", "O 1.17 0.15 2.44 0.00", "O -1.40 -2.74 -0.10 0.00", "O 1.30 2.89 2.87 0.00", "O -1.45 -0.15 -2.35 0.05"]}, "spin_on_all_atoms_by_element": {"HSE06": {"Hf": 0.0, "O": 0.37, "Y": 0.63}, "DD-PBE0": {"Hf": 0.0, "O": 0.37, "Y": 0.62}, "r²SCAN": {"Hf": 0.01, "O": 0.37, "Y": 0.62}, "PBEsol": {"Hf": 0.01, "O": 0.37, "Y": 0.62}}, "isotopes": {"¹⁷⁷Hf": {"I": "7/2", "γ/2π_MHz/T": 1.728, "Q_barn": 3.37, "natural_abundance_percent": 18.6, "tests_on_radicals": {"with pure d spin": "none", "with s-like spin": {"all_electron_a_in_HSE06_MHz": 511, "VASP's_error_percent": {"HSE06": 10, "r²SCAN": 10, "PBEsol": 12}}, "VASP's_error_in_b_in_HSE06_percent": -7}}, "⁸⁹Y": {"I": "1/2", "γ/2π_MHz/T": -2.095, "natural_abundance_percent": 100.0, "tests_on_radicals": {"with pure d spin": "none", "with s-like spin": {"all_electron_a_in_HSE06_MHz": -782, "VASP's_error_percent": {"HSE06": 3, "r²SCAN": 4, "PBEsol": 3}}, "VASP's_error_in_b_in_HSE06_percent": 8}}, "¹⁷O": {"I": "5/2", "γ/2π_MHz/T": -5.774, "Q_barn": -0.0256, "natural_abundance_percent": 0.038, "tests_on_radicals": {"with s-like spin": {"all_electron_a_in_HSE06_MHz": -275, "VASP's_error_percent": {"HSE06": 3, "r²SCAN": 15, "PBEsol": 6}}, "with pure p spin": {"all_electron_a_in_HSE06_MHz": -58.8, "VASP's_error_percent": {"HSE06": 5, "r²SCAN": 69, "PBEsol": 19}}, "VASP's_error_in_b_in_HSE06_percent": 2}}}, "about_the_shells": "No symmetry was imposed on the runs. The approximate point group has those of the crystal's operations that keep the nearby atoms within 0.07 Å (0.2 Å in a flexible network, if its bonds match), and the main spins and their couplings within 15%, in HSE06 or on a mesh if one was run. Spins and tensors are averaged over it, since the supercell and its k-point often have less symmetry than the defect. Where they split like nuclei by more than that, the group found is too low. A shell is the nuclei of one element that lie about as far from the defect's middle and whose principal values match within about 5% of the largest, by symmetry or by chance. Its values are their mean, and its place, neighbours and axis are those of one of them. Only the defect's own atoms, those with the most spin and the most strongly coupled are given, and none that lies nearly as close to the defect's image in the next cell. The values are for one frozen structure, whose spin can be gathered on fewer atoms than ESR finds. A real centre that hops or tunnels between like distortions shows their average, and one on another of the host's sites may differ.", "approximate_point_group": "C1", "shells": [{"nucleus": "¹⁷⁷Hf", "count": 1, "role": "the defect's own", "place_Å": "0.06 1.71 1.49", "from_the_nearest_atom_with_the_most_spin_Å": 3.45, "neighbours": "6 O at 2.01 to 2.20 Å", "spin_on_each_atom": {"HSE06": 0.002, "DD-PBE0": 0.001, "r²SCAN": 0.002, "PBEsol": 0.002}, "spin_in_its_sphere_in_HSE06": {"d": 0.001}, "isotropic_a_MHz": {"HSE06": 2.98, "DD-PBE0": 2.94, "r²SCAN": 2.97, "PBEsol": 4.4}, "axial_b_MHz": {"HSE06": 0.14, "DD-PBE0": 0.14, "r²SCAN": 0.14, "PBEsol": 0.12}, "principal_values_in_HSE06_MHz": [3.25, 2.9, 2.78], "axis_of_b_in_HSE06": "0.13 -0.63 0.77"}, {"nucleus": "¹⁷⁷Hf", "count": 1, "role": "the defect's own", "place_Å": "-0.06 -1.71 -1.49", "from_the_nearest_atom_with_the_most_spin_Å": 3.88, "neighbours": "5 O at 2.07 to 2.26 Å", "spin_on_each_atom": {"HSE06": 0.003, "DD-PBE0": 0.003, "r²SCAN": 0.004, "PBEsol": 0.009}, "spin_in_its_sphere_in_HSE06": {"d": 0.002}, "isotropic_a_MHz": {"HSE06": -0.81, "DD-PBE0": -0.87, "r²SCAN": 0.17, "PBEsol": 0.58}, "axial_b_MHz": {"HSE06": 0.32, "DD-PBE0": 0.32, "r²SCAN": 0.38, "PBEsol": 0.57}, "principal_values_in_HSE06_MHz": [-1.22, -1.05, -0.17], "axis_of_b_in_HSE06": "0.78 -0.63 0.04"}, {"nucleus": "⁸⁹Y", "count": 1, "role": "the one with the most spin in HSE06", "place_Å": "-2.41 1.31 -0.88", "neighbours": "6 O at 2.27 to 2.39 Å", "spin_on_each_atom": {"HSE06": 0.171, "DD-PBE0": 0.171, "r²SCAN": 0.168, "PBEsol": 0.159}, "spin_in_its_sphere_in_HSE06": {"s": 0.008, "p": 0.028, "d": 0.075, "f": 0.004}, "isotropic_a_MHz": {"HSE06": -36.1, "DD-PBE0": -36.5, "r²SCAN": -33.9, "PBEsol": -36.3}, "axial_b_MHz": {"HSE06": -3.8, "DD-PBE0": -3.86, "r²SCAN": -4.09, "PBEsol": -3.54}, "principal_values_in_HSE06_MHz": [-43.7, -32.8, -31.8], "axis_of_b_in_HSE06": "0.69 0.51 -0.52"}, {"nucleus": "⁸⁹Y", "count": 1, "place_Å": "0.01 0.97 -3.75", "from_the_nearest_atom_with_the_most_spin_Å": 3.77, "neighbours": "6 O at 2.25 to 2.36 Å", "spin_on_each_atom": {"HSE06": 0.153, "DD-PBE0": 0.153, "r²SCAN": 0.15, "PBEsol": 0.143}, "spin_in_its_sphere_in_HSE06": {"s": 0.007, "p": 0.025, "d": 0.066, "f": 0.005}, "isotropic_a_MHz": {"HSE06": -28.2, "DD-PBE0": -28.6, "r²SCAN": -25.3, "PBEsol": -27.6}, "axial_b_MHz": {"HSE06": -3.49, "DD-PBE0": -3.54, "r²SCAN": -3.74, "PBEsol": -3.26}, "principal_values_in_HSE06_MHz": [-35.2, -25.2, -24.2], "axis_of_b_in_HSE06": "-0.55 0.49 0.67"}, {"nucleus": "⁸⁹Y", "count": 1, "place_Å": "0.38 3.85 -1.28", "from_the_nearest_atom_with_the_most_spin_Å": 3.8, "neighbours": "6 O at 2.22 to 2.40 Å", "spin_on_each_atom": {"HSE06": 0.146, "DD-PBE0": 0.146, "r²SCAN": 0.143, "PBEsol": 0.137}, "spin_in_its_sphere_in_HSE06": {"s": 0.006, "p": 0.023, "d": 0.066, "f": 0.004}, "isotropic_a_MHz": {"HSE06": -26.8, "DD-PBE0": -27.1, "r²SCAN": -23.6, "PBEsol": -27.7}, "axial_b_MHz": {"HSE06": -3.05, "DD-PBE0": -3.1, "r²SCAN": -3.22, "PBEsol": -2.85}, "principal_values_in_HSE06_MHz": [-32.9, -24.2, -23.2], "axis_of_b_in_HSE06": "0.53 0.70 0.48"}, {"nucleus": "⁸⁹Y", "count": 1, "place_Å": "-2.48 3.84 -3.77", "from_the_nearest_atom_with_the_most_spin_Å": 3.84, "neighbours": "6 O at 2.28 to 2.36 Å", "spin_on_each_atom": {"HSE06": 0.132, "DD-PBE0": 0.131, "r²SCAN": 0.133, "PBEsol": 0.132}, "spin_in_its_sphere_in_HSE06": {"s": 0.007, "p": 0.014, "d": 0.069, "f": 0.003}, "isotropic_a_MHz": {"HSE06": -28.3, "DD-PBE0": -28.3, "r²SCAN": -25.6, "PBEsol": -33.0}, "axial_b_MHz": {"HSE06": -1.64, "DD-PBE0": -1.69, "r²SCAN": -1.6, "PBEsol": -1.57}, "principal_values_in_HSE06_MHz": [-31.5, -26.6, -26.6], "axis_of_b_in_HSE06": "0.58 -0.57 0.58"}, {"nucleus": "¹⁷O", "count": 1, "place_Å": "-3.65 2.38 -2.46", "from_the_nearest_atom_with_the_most_spin_Å": 2.27, "neighbours": "4 Y at 2.23 to 2.34 Å", "spin_on_each_atom": {"HSE06": 0.055, "DD-PBE0": 0.056, "r²SCAN": 0.054, "PBEsol": 0.05}, "spin_in_its_sphere_in_HSE06": {"s": 0.002, "p": 0.011}, "isotropic_a_MHz": {"HSE06": -14.9, "DD-PBE0": -15.3, "r²SCAN": -16.5, "PBEsol": -12.9}, "core's_part_of_a_in_HSE06_MHz": 1.77, "axial_b_MHz": {"HSE06": -2.85, "DD-PBE0": -2.93, "r²SCAN": -3.22, "PBEsol": -2.34}, "principal_values_in_HSE06_MHz": [-20.6, -12.2, -11.9], "axis_of_b_in_HSE06": "1.00 -0.02 0.01", "quadrupole_coupling_eQVzz/h_MHz": {"HSE06": -0.68, "DD-PBE0": -0.7, "r²SCAN": -0.74, "PBEsol": -0.61}, "η_in_HSE06": 0.4}, {"nucleus": "¹⁷O", "count": 1, "place_Å": "1.36 2.53 -2.84", "from_the_nearest_atom_with_the_most_spin_Å": 4.42, "neighbours": "4 Y at 2.23 to 2.27 Å", "spin_on_each_atom": {"HSE06": 0.062, "DD-PBE0": 0.063, "r²SCAN": 0.061, "PBEsol": 0.056}, "spin_in_its_sphere_in_HSE06": {"s": 0.002, "p": 0.012}, "isotropic_a_MHz": {"HSE06": -13.6, "DD-PBE0": -14.0, "r²SCAN": -15.4, "PBEsol": -11.0}, "core's_part_of_a_in_HSE06_MHz": 2.0, "axial_b_MHz": {"HSE06": -3.23, "DD-PBE0": -3.32, "r²SCAN": -3.61, "PBEsol": -2.69}, "principal_values_in_HSE06_MHz": [-20.0, -10.5, -10.2], "axis_of_b_in_HSE06": "0.95 0.17 -0.25", "quadrupole_coupling_eQVzz/h_MHz": {"HSE06": -0.91, "DD-PBE0": -0.92, "r²SCAN": -0.96, "PBEsol": -0.89}, "η_in_HSE06": 0.7}], "agreement_between_methods": {"about": "Each is against HSE06. The overlap is 1 − Σ|s − s′|/Σ(|s| + |s′|) over all atoms, and is 1 where their spins are the same. The counts and the mean are over the shells above that have a principal value of 5 MHz or more in HSE06, and the mean is of the changes' sizes, in the principal value whose axis lies nearest to that of HSE06's largest. DD-PBE0 has nearly HSE06's share of exact exchange in this host, so their agreement is little test.", "DD-PBE0": {"overlap_of_the_atoms'_spins": 1.0, "shells_with_the_same_sign_of_a": "6 of 6", "same_strongest_shell": true, "mean_change_in_the_largest_principal_value_percent": 2}, "r²SCAN": {"overlap_of_the_atoms'_spins": 0.98, "shells_with_the_same_sign_of_a": "6 of 6", "same_strongest_shell": true, "mean_change_in_the_largest_principal_value_percent": 9}, "PBEsol": {"overlap_of_the_atoms'_spins": 0.94, "shells_with_the_same_sign_of_a": "6 of 6", "same_strongest_shell": true, "mean_change_in_the_largest_principal_value_percent": 9}}, "host_crystal": {"space_group": "Ia-3", "primitive_cell_Å": ["5.3045 5.3045 5.3045", "5.3045 -5.3045 -5.3045", "-5.3045 5.3045 -5.3045"], "supercell_matrix": [[-1, 1, 0], [0, -1, 1], [1, 2, 1]], "nearest_image_Å": 15}, "run_times": ["a rough start in PBEsol or PBEsol+U, an HSE06 relaxation, and the couplings in HSE06 and then in the three other methods, in VASP (160 atoms): 7,345 s on 32 vCPUs (AMD EPYC)."]}